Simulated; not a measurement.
{"material": "amorphous SiO₂/largely crystalline HfO₂ with an oxide layer of 75% Sr and 25% B", "family": "dipole layers between amorphous silica and largely crystalline hafnia", "design": {"dopant": "B", "codopant": "Sr", "share": 75}, "added_cations_1e14_per_cm2": {"B": 1.81, "Sr": 5.44}, "method": "Learned potentials made this structure. NEP89 quenched the two films, and PET-MAD relaxed them, and then, with every mass set to 25 u, melted the middle of the stack at 5000 K, held it at 3200 K for 4.5 ps, cooled it to 1400 K in 9 ps and then to 100 K, and relaxed it. r²SCAN at 500 eV (PAW, Γ point, dipole correction) then relaxed it for up to 12 steps, towards 0.12 eV/Å. Atoms tagged 0 stayed where the potentials put them, and those tagged 2 moved as one body. The undoped stacks' and crystalline oxides' values were calculated beforehand in the DFT code, with the same PAW files. A threshold shift is the vacuum step of a blank, which is the same stack with a layer of HfO₂, less this stack's.", "check_against_measurements": "This method missed its check: for six elements, differences between mean shifts were 0.32 V off, where 0.25 was allowed and predicting no change gives 0.44. That supports a large change's direction, and not its size. The other quantities are unchecked. No measured shift was compared for B. Measured with Sr alone, in other stacks: the most negative of five caps of unknown dose (Kirsch et al., Applied Physics Letters, 2008), whose shifts were 0.25 to 0.6 V in size (Sivasubramani et al., VLSI Symposium 2007).", "limits": "There is no silicon channel, gate metal or fixed charge, and the layer was put at the interface by hand. The potentials have no explicit long-range electrostatics. PET-MAD's energies favour large dipoles more than r²SCAN's do, so it probably exaggerates differences between layers. The slab's free faces can set its gap. The melt's height is fixed by an assumed volume for each oxide, which the added thickness mostly repeats.", "note": "This is one small glass. Its step scatters from glass to glass by 0.6 to 1.2 V, depending on the layer, so only the mean of many is a prediction. A state's shares are as the DFT code divides it among the atoms, and another division would give other shares.", "zero_of_the_shifts": "The blank only adds HfO₂ to HfO₂, which should shift nothing, yet its vacuum step lies 0.26 ± 0.05 V from that of the stack with no layer, for an unknown cause. So the zero of these shifts is unsure by about that much, and those from the blank were mostly more negative than the measured ones.", "threshold_shift_of_all_cells_V": {"mean": -0.932, "standard_error": 0.089, "cells": 127, "mean_from_the_stack_with_no_layer": -0.661}, "r2SCAN": {"vacuum_step_hafnia_less_silica_eV": -1.623, "slab_gap_eV": 3.117, "highest_filled_state_shares": {"O": 0.94, "Si": 0.05, "Hf": 0.0, "B": 0.0, "Sr": 0.01}, "lowest_empty_state_shares": {"O": 0.44, "Si": 0.0, "Hf": 0.51, "B": 0.0, "Sr": 0.06}, "threshold_shift_V": 0.258, "largest_force_left_eV_per_angstrom": 0.238, "dopants": {"B": {"effective_coordination_number": 2.97, "oxygen_bond_angstrom": 1.381, "share_of_its_oxygens_on_Si": 0.17, "share_of_its_oxygens_on_Hf": 0.83}, "Sr": {"effective_coordination_number": 5.65, "oxygen_bond_angstrom": 2.506, "share_of_its_oxygens_on_Si": 0.53, "share_of_its_oxygens_on_Hf": 0.62}}, "Si_O_Si_bridges": 43, "oxygens_on_one_Si": 11, "O_O_bonds": 0}, "structure_from_the_learned_potentials": {"cell_angstrom": [10.5, 10.5, 29.0], "elements": "O O O O O Si Si O Si Si Si Si O O O O O O Si O O O Si O Si Si O Si Si O O O O O O Si O O O O Si O O O O Si Si Si O O O Si Si Si O O O O O O O Si O O O Si O O Si Si O O Hf O O O Hf Hf O O O O Hf O O Hf O O Hf O Hf O O O Hf O O O O O Hf Hf O O O O O O O Hf O O O O O O O Hf Hf Hf Hf O O O O O Hf O O Hf Hf O O Hf Hf O O Hf Hf O Hf Hf O O O B O Sr O O O O O O B Sr Sr Sr Sr O Sr", "tags": "00011101110100101100001110110011101000110001010010101100001001111000111112211211212111211122221112222112222221121112112221112222221211211211122111111111111111111", "positions_angstrom": [[0.65, 7.372, 8.69], [7.923, 1.244, 8.918], [8.606, 9.774, 5.905], [4.486, 10.286, 12.444], [2.997, 9.441, 10.225], [8.028, 6.507, 10.006], [7.054, 9.508, 6.348], [6.844, 6.643, 11.156], [8.206, 2.8, 9.256], [5.554, 5.853, 11.754], [3.577, 5.791, 7.28], [4.659, 6.768, 14.567], [9.646, 9.429, 8.213], [1.666, 3.479, 5.353], [8.985, 7.812, 10.26], [0.365, 2.667, 7.451], [0.484, 3.355, 12.033], [1.776, 5.977, 11.05], [6.63, 6.561, 7.083], [2.725, 1.775, 6.975], [2.504, 6.864, 6.681], [7.392, 6.573, 8.528], [7.4, 6.692, 15.844], [6.134, 7.285, 15.001], [6.844, 3.209, 11.814], [6.426, 0.661, 8.656], [5.927, 0.324, 10.209], [9.597, 4.072, 11.389], [10.016, 9.482, 6.645], [9.395, 3.806, 5.58], [9.527, 2.905, 10.16], [8.882, 5.19, 10.298], [7.028, 10.026, 12.829], [0.58, 0.2, 6.462], [6.149, 1.869, 12.352], [1.262, 1.297, 7.464], [8.175, 3.65, 7.894], [7.003, 2.709, 5.654], [6.908, 3.254, 10.198], [4.385, 5.72, 10.674], [0.353, 3.848, 6.305], [1.536, 0.612, 8.893], [5.041, 6.431, 7.372], [1.821, 1.096, 11.436], [3.737, 4.37, 6.534], [0.968, 6.135, 12.498], [5.783, 1.675, 5.963], [3.136, 2.977, 5.969], [8.351, 3.488, 12.405], [4.432, 2.27, 5.236], [0.77, 8.675, 15.961], [7.929, 3.869, 6.307], [2.92, 5.119, 10.28], [1.777, 10.402, 10.287], [6.676, 9.743, 7.921], [6.801, 7.912, 6.178], [5.627, 1.62, 7.598], [6.175, 0.134, 5.522], [4.856, 6.714, 12.936], [0.434, 5.36, 6.921], [0.163, 8.031, 6.228], [10.22, 8.518, 9.422], [0.397, 9.48, 10.534], [5.952, 4.436, 12.392], [0.818, 7.688, 12.779], [0.928, 6.899, 7.134], [2.892, 5.455, 8.712], [7.207, 5.324, 6.196], [5.846, 0.318, 11.858], [1.93, 2.664, 11.836], [2.764, 3.557, 10.718], [4.188, 5.41, 15.268], [2.683, 4.104, 14.843], [1.612, 0.15, 21.751], [10.356, 8.255, 23.761], [1.634, 1.549, 18.014], [7.19, 3.814, 17.725], [3.359, 1.566, 22.234], [4.8, 8.464, 17.263], [8.245, 0.437, 17.364], [6.861, 0.197, 23.706], [5.071, 0.826, 17.812], [10.357, 6.815, 22.237], [10.298, 1.104, 20.166], [9.524, 4.753, 17.68], [1.785, 5.649, 19.49], [5.108, 7.93, 21.947], [0.495, 3.886, 19.676], [1.699, 0.255, 19.663], [5.935, 10.395, 15.068], [5.109, 9.403, 23.336], [8.62, 5.401, 21.752], [3.359, 0.197, 23.707], [8.606, 7.927, 21.95], [0.552, 3.322, 17.7], [3.448, 1.516, 19.987], [0.424, 9.674, 18.446], [6.855, 8.256, 23.764], [5.108, 2.681, 21.944], [6.86, 5.446, 23.706], [5.109, 4.152, 23.334], [0.712, 10.482, 16.701], [3.531, 7.908, 14.811], [10.362, 5.446, 23.711], [3.359, 5.448, 23.709], [3.36, 8.257, 23.762], [8.62, 0.15, 21.752], [1.611, 5.4, 21.752], [10.361, 0.195, 23.709], [9.166, 4.688, 19.815], [3.545, 2.656, 15.999], [8.609, 2.678, 21.949], [6.69, 1.407, 20.189], [8.772, 6.598, 15.036], [1.981, 6.889, 17.83], [1.608, 7.928, 21.95], [9.965, 5.464, 12.451], [2.835, 8.318, 16.658], [3.357, 6.817, 22.236], [6.856, 6.817, 22.237], [1.609, 9.402, 23.336], [10.009, 1.695, 16.38], [5.284, 3.721, 18.177], [3.378, 6.494, 20.173], [5.114, 0.154, 21.751], [10.361, 3.005, 23.758], [8.609, 9.401, 23.336], [6.857, 3.007, 23.76], [1.612, 2.678, 21.947], [1.611, 4.151, 23.336], [8.376, 0.719, 19.498], [3.361, 3.006, 23.761], [7.804, 2.516, 16.189], [3.778, 2.467, 17.941], [6.858, 1.568, 22.236], [8.58, 2.708, 18.885], [3.251, 9.488, 19.446], [8.612, 4.152, 23.336], [5.01, 10.464, 19.608], [2.451, 4.134, 18.205], [6.524, 9.514, 16.908], [10.36, 1.565, 22.234], [5.11, 5.402, 21.75], [7.341, 5.245, 19.194], [7.511, 7.715, 17.122], [6.983, 9.997, 14.259], [6.818, 9.611, 19.028], [9.039, 8.167, 13.081], [6.984, 5.204, 16.32], [8.015, 9.476, 14.968], [1.919, 5.435, 13.584], [2.649, 10.306, 16.384], [2.684, 2.738, 13.299], [0.977, 3.995, 15.84], [8.639, 1.548, 16.614], [5.191, 6.313, 18.642], [3.838, 0.806, 14.476], [3.106, 8.301, 12.143], [10.006, 7.313, 17.476], [10.345, 6.42, 19.964], [9.254, 4.234, 14.71]]}, "structure_after_r2SCAN": {"cell_angstrom": [10.5, 10.5, 29.0], "elements": "O O O O O Si Si O Si Si Si Si O O O O O O Si O O O Si O Si Si O Si Si O O O O O O Si O O O O Si O O O O Si Si Si O O O Si Si Si O O O O O O O Si O O O Si O O Si Si O O Hf O O O Hf Hf O O O O Hf O O Hf O O Hf O Hf O O O Hf O O O O O Hf Hf O O O O O O O Hf O O O O O O O Hf Hf Hf Hf O O O O O Hf O O Hf Hf O O Hf Hf O O Hf Hf O Hf Hf O O O B O Sr O O O O O O B Sr Sr Sr Sr O Sr", "tags": "00011101110100101100001110110011101000110001010010101100001001111000111112211211212111211122221112222112222221121112112221112222221211211211122111111111111111111", "positions_angstrom": [[0.65, 7.372, 8.69], [7.923, 1.244, 8.918], [8.606, 9.774, 5.905], [4.706, 10.358, 12.504], [2.988, 9.43, 10.376], [8.098, 6.468, 9.951], [7.054, 9.508, 6.348], [6.996, 6.599, 11.174], [8.237, 2.796, 9.248], [5.652, 5.866, 11.72], [3.577, 5.791, 7.28], [5.028, 6.941, 14.454], [9.646, 9.429, 8.213], [1.666, 3.479, 5.353], [9.025, 7.788, 10.212], [0.365, 2.667, 7.451], [0.535, 3.333, 12.045], [2.104, 6.049, 11.15], [6.63, 6.561, 7.083], [2.725, 1.775, 6.975], [2.504, 6.864, 6.681], [7.392, 6.573, 8.528], [7.82, 6.635, 15.638], [6.61, 7.247, 14.707], [6.949, 3.278, 11.833], [6.426, 0.661, 8.656], [5.937, 0.363, 10.192], [9.695, 4.085, 11.272], [10.016, 9.482, 6.645], [9.395, 3.806, 5.58], [9.596, 2.865, 10.114], [8.958, 5.142, 10.124], [7.303, 10.057, 12.63], [0.58, 0.2, 6.462], [6.316, 1.897, 12.375], [1.262, 1.297, 7.464], [8.175, 3.65, 7.894], [7.003, 2.709, 5.654], [6.966, 3.277, 10.217], [4.62, 5.534, 10.55], [0.353, 3.848, 6.305], [1.536, 0.612, 8.893], [5.041, 6.431, 7.372], [1.86, 1.113, 11.454], [3.737, 4.37, 6.534], [1.083, 6.207, 12.423], [5.783, 1.675, 5.963], [3.136, 2.977, 5.969], [8.467, 3.584, 12.348], [4.432, 2.27, 5.236], [1.402, 9.0, 15.495], [7.929, 3.869, 6.307], [3.072, 5.111, 10.266], [1.784, 10.41, 10.305], [6.676, 9.743, 7.921], [6.801, 7.912, 6.178], [5.627, 1.62, 7.598], [6.175, 0.134, 5.522], [4.934, 6.853, 12.798], [0.434, 5.36, 6.921], [0.163, 8.031, 6.228], [10.248, 8.535, 9.409], [0.381, 9.515, 10.521], [6.03, 4.472, 12.46], [0.844, 7.738, 12.713], [0.928, 6.899, 7.134], [2.892, 5.455, 8.712], [7.207, 5.324, 6.196], [6.029, 0.347, 11.819], [2.009, 2.685, 11.826], [2.788, 3.554, 10.659], [4.476, 5.586, 15.089], [2.977, 4.284, 14.745], [2.123, 0.401, 21.427], [10.867, 8.506, 23.437], [2.067, 1.749, 17.774], [7.585, 3.824, 17.568], [3.87, 1.818, 21.91], [5.498, 8.629, 17.201], [8.746, 0.558, 17.041], [7.372, 0.448, 23.382], [5.56, 1.082, 17.582], [10.868, 7.066, 21.914], [10.826, 1.274, 19.827], [9.944, 5.029, 17.427], [2.265, 5.919, 19.205], [5.619, 8.181, 21.623], [0.813, 4.165, 19.54], [2.143, 0.398, 19.332], [6.478, 10.49, 14.942], [5.62, 9.654, 23.012], [9.131, 5.652, 21.428], [3.87, 0.449, 23.383], [9.116, 8.178, 21.626], [0.811, 3.393, 17.664], [3.919, 1.585, 19.714], [1.016, 9.81, 18.026], [7.366, 8.507, 23.44], [5.619, 2.932, 21.62], [7.371, 5.697, 23.382], [5.62, 4.404, 23.011], [1.256, 10.72, 16.295], [4.108, 8.172, 14.897], [10.872, 5.698, 23.387], [3.87, 5.699, 23.385], [3.87, 8.508, 23.438], [9.131, 0.401, 21.428], [2.122, 5.651, 21.428], [10.872, 0.446, 23.385], [9.647, 5.209, 19.445], [3.991, 2.958, 15.862], [9.12, 2.93, 21.625], [7.238, 1.671, 19.823], [9.144, 6.425, 14.775], [2.507, 7.11, 17.534], [2.119, 8.179, 21.627], [10.119, 5.524, 12.159], [3.497, 8.738, 16.788], [3.868, 7.069, 21.912], [7.367, 7.068, 21.914], [2.12, 9.654, 23.013], [10.425, 1.853, 15.982], [5.695, 3.836, 18.066], [3.852, 6.791, 19.866], [5.624, 0.405, 21.427], [10.872, 3.257, 23.434], [9.12, 9.653, 23.012], [7.368, 3.258, 23.436], [2.122, 2.929, 21.623], [2.122, 4.403, 23.012], [8.888, 0.87, 19.194], [3.872, 3.257, 23.437], [8.19, 2.64, 15.916], [4.159, 2.667, 17.784], [7.369, 1.82, 21.912], [9.23, 2.787, 18.413], [3.718, 9.646, 18.847], [9.123, 4.403, 23.012], [5.538, 10.604, 19.235], [2.889, 4.279, 18.198], [7.226, 9.555, 16.654], [10.871, 1.816, 21.911], [5.621, 5.654, 21.426], [7.713, 5.238, 19.045], [8.124, 7.746, 16.816], [7.425, 10.05, 14.049], [7.418, 9.804, 18.788], [9.022, 8.013, 12.761], [7.226, 5.305, 16.303], [8.492, 9.479, 14.666], [1.768, 5.473, 13.674], [3.226, 10.636, 16.156], [2.827, 2.848, 13.25], [1.417, 4.09, 15.902], [9.077, 1.694, 16.291], [5.65, 6.294, 18.397], [4.541, 1.209, 14.42], [3.087, 8.625, 12.524], [10.693, 7.368, 16.661], [10.851, 6.815, 19.651], [9.89, 4.124, 14.428]]}, "run_times": ["melt and quench of 2 cells with the learned potential PET-MAD, 64 runs (161 atoms): 2,542 to 6,473 s each on 4 vCPUs (AMD EPYC, Intel Xeon).", "r²SCAN relaxation, 127 runs (161 atoms): 115 to 875 s each on 16 vCPUs (AMD EPYC, Intel Xeon).", "HSE06 single point, 4 runs (161 atoms): 391 to 465 s each on 16 vCPUs (AMD EPYC)."]}